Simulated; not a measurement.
{"formula": "HfAu", "space_group": "P4/nmm", "property": "relaxed structure and ground state", "method": {"name": "vdW-DF3-opt2", "program": "VASP 6.6.1", "in_general": "The crystal is relaxed with density functional theory in VASP, a plane-wave PAW code, using vdW-DF3-opt2, a nonlocal van der Waals functional, with spin. DFT starts from a learned potential's guess (PET-MAD or PET-OMat) where that lies near the starting structure, and from the starting structure too where the guess goes far. A few collinear magnetic orders are tried wherever a moment survives, and the relaxation keeps the starting symmetry unless such an order lowers it. All this is at 0 K, for perfectly ordered crystals, without zero-point energy, spin–orbit coupling or a Hubbard U. VASP gives the energies, forces and stresses, and our own optimiser moves the atoms and the cell, with the stress corrected for the finite cutoff."}, "values": {"volume_Å3_per_atom": 19.11, "density_g_per_cm3": 16.31, "formation_energy_eV_per_atom": -0.574, "band_gap_eV": 0.0, "magnetic_order": "none"}, "structure": {"origin_choice": 2, "cell": {"a": 3.481, "c": 6.308}, "sites": [["Hf", "2c", 0.25, 0.25, 0.1474], ["Au", "2c", 0.25, 0.25, 0.6289]], "relaxed_in": "vdW-DF3-opt2", "starting_structure": "a calculated one from the Materials Project", "before_relaxation": {"space_group": "P4/nmm", "origin_choice": 2, "cell": {"a": 3.484, "c": 6.321}, "sites": [["Hf", "2c", 0.25, 0.25, 0.1484], ["Au", "2c", 0.25, 0.25, 0.6286]]}}, "notes_on_the_results": {"notes": ["Relaxed HfAu: space group P4/nmm, 4 atoms in the primitive cell, 19.11 Å³ per atom, 16.31 g/cm³", "Neighbours: Hf has 6 Au (4 at 2.84, 1 at 3.04 and 1 at 3.27 Å) and 8 Hf (4 at 3.09 and 4 at 3.48 Å). Au has 6 Hf (4 at 2.84, 1 at 3.04 and 1 at 3.27 Å) and 4 Au at 2.95 Å.", "Formation energy: −0.574 eV per atom, from hcp Hf (space group P6_3/mmc) and fcc Au (space group Fm-3m).", "Magnetism: no moments. No lower state came from starting with parallel spins.", "Band gap (vdW-DF3-opt2): none, so it is a metal. The density of states at the Fermi level, averaged over about 0.1 eV, is 0.50 per eV per atom."]}, "run_times": {"this_calculation": ["VASP, vdW-DF3-opt2 single point, 3 runs (4 atoms, light settings): from 19 s (294 k-points) to 60 s (294 k-points, spin-polarised) on 16 vCPUs, summing to 1.8 min.", "The learned potential PET-OMat, finite-difference Hessian to precondition DFT's relaxation, 2 runs (4 atoms): 7 to 11 s each on 4 vCPUs (Intel Xeon).", "VASP, vdW-DF3-opt2 relaxation, 2 runs (4 atoms): 1.7 min (294 k-points, 4 steps) and 2.6 min (1,440 k-points, 3 steps) on 16 vCPUs (AMD EPYC).", "VASP, vdW-DF3-opt2 single point with band energies (4 atoms, 576 k-points, bands at 160 k-points): 75 s on 16 vCPUs (AMD EPYC).", "Together these used 2.0 vCPU-hours."]}}